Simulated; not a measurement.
{"formula": "V2P5O16", "space_group": "P2/c", "property": "band gap", "method": {"name": "HSE06, without phonons or spin–orbit coupling", "program": "dft", "known_error": "In our tests HSE06 and r²SCAN disagreed on which magnets are half-metals, as on Co₂MnSi and Co₂FeSi, and we have no test of one spin's gap against measurement."}, "notes": ["HSE06 exaggerates a metal's splitting of the spins, and can make a half-metal of one that really has no such gap, or no moments.", "The calculation keeps the crystal's symmetry, so it could miss a gap that needs orbitals or charges to order, or atoms to pair.", "The remaining notes are on the crystal's structure and ground state.", "r²SCAN+U can choose the wrong magnetic order, or give one to a crystal that really has none."], "caution": "The crystal's structure or ground state is in some doubt; see the notes after the results.", "values": {"band_gap_eV": 0.0, "gap_of_one_spin_eV": 5.46, "sizes_of_the_largest_moments_within_atomic_spheres_μB": {"V": 1.19}}, "structure": {"cell": {"a": 5.04, "b": 6.721, "c": 18.832, "beta": 89.97}, "sites": [["V", "4g", 0.2464, 0.1802, 0.4063], ["P", "2e", 0, 0.2664, 0.25], ["P", "4g", 0.2471, 0.1251, 0.5765], ["P", "4g", 0.2604, 0.4622, 0.1304], ["O", "4g", 0.0349, 0.0439, 0.9263], ["O", "4g", 0.0643, 0.3619, 0.0831], ["O", "4g", 0.1518, 0.1512, 0.3039], ["O", "4g", 0.2005, 0.4151, 0.212], ["O", "4g", 0.2232, 0.3066, 0.6321], ["O", "4g", 0.3379, 0.2109, 0.5066], ["O", "4g", 0.4379, 0.0173, 0.1114], ["O", "4g", 0.452, 0.4174, 0.383]], "relaxed_in": "r²SCAN+U (U = 1 eV on V)", "starting_structure": "a calculated one from the Materials Project"}, "ground_state": {"method": "r²SCAN+U", "program": "dft", "energy_above_hull_meV_per_atom": 3, "band_gap_eV": 0.0, "magnetic_order": "ferromagnetic", "kind_of_order_is_decided_in_this_method": false}, "notes_on_the_results": {"notes": ["It is a half-metal in HSE06: the minority spin has a gap of 5.46 eV, with the Fermi level about 2.8 eV above the gap's lower edge.", "In r²SCAN+U it is a half-metal too.", "The remaining notes are on the crystal's structure and ground state.", "The magnetic order is undecided, since the lowest states are too close to rank with confidence.", "The ground state's Fermi level lies about 0.9 eV above a gap of about 1.2 eV, with 6 electrons between them for every 46 atoms, and about 0.2 eV below a gap of about 0.7 eV, with 2 holes between them for every 46 atoms.", "The crystal comes out as a metal with its U, which suits insulators: a U favours moments, and an order of charges or orbitals that would open a gap can be missed."]}, "run_times": {"this_property": ["HSE06 single point with band energies, 2 runs (46 atoms, 24 k-points, bands at 6 k-points, spin-polarised): 2.2 to 2.3 min each on 32 vCPUs (AMD EPYC).", "PBEsol+U single point, 2 runs (46 atoms, 9 k-points, spin-polarised): 46 to 77 s each on 4 vCPUs (AMD EPYC).", "PBEsol+U search for the lowest filling of the orbitals (46 atoms, 9 k-points, spin-polarised, light settings): 19 min on 4 vCPUs (AMD EPYC).", "Together these used 3.8 vCPU-hours."]}}